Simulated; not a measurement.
{"material": "amorphous Si₈₆Zn₁₄ oxide", "nominal_atomic_percent": {"O": 65.03, "Si": 30.07, "Zn": 4.9}, "how_its_cells_were_made": "The learned potential PET-MAD-S 1.6 cooled 6 melts of about 100 atoms (starting temperature 4200 to 4500 K) at 93 to 99 K/ps, with its pressure corrected to DFT's, to 45% of their starting temperature, and then to 300 K in a few ps. VASP, in r²SCAN+rVV10 without spin, then relaxed each glass's atoms and volume at 0 K. Springs kept the hot anions from pairing. So fast a quench leaves more disorder than a real glass has, and the composition may really crystallise or unmix.", "cell": "Number 1 of 6. One cell's values scatter about the glass's.", "atoms_in_the_cell": {"O": 65, "Si": 30, "Zn": 5}, "structure": {"method": "A learned potential's quench, last relaxed in r²SCAN+rVV10 by our DFT code.", "cubic_cell_side_angstrom": 11.556, "positions_angstrom": {"O": [[6.61, 7.42, 2.37], [2.67, 5.41, 0.39], [0.72, 7.11, 1.19], [9.5, 3.64, 10.58], [7.06, 4.55, 11.06], [8.87, 4.99, 5.25], [10.0, 6.5, 3.21], [1.87, 1.24, 7.63], [6.5, 7.0, 9.05], [2.92, 6.01, 5.36], [10.7, 9.23, 7.35], [10.91, 1.46, 10.62], [4.99, 2.13, 3.84], [5.59, 9.05, 11.12], [6.17, 2.52, 9.7], [4.64, 6.41, 7.25], [7.42, 3.02, 4.18], [3.1, 9.67, 10.56], [9.1, 5.46, 0.96], [10.22, 7.22, 5.7], [4.81, 9.35, 8.56], [3.33, 7.88, 1.07], [1.1, 0.83, 0.82], [2.39, 10.13, 8.11], [9.13, 2.49, 6.0], [10.33, 2.54, 8.31], [10.0, 3.39, 3.61], [0.8, 10.88, 10.2], [6.13, 10.45, 1.65], [10.63, 10.7, 4.98], [8.64, 9.44, 6.23], [10.47, 10.87, 0.53], [9.79, 0.25, 7.2], [2.45, 6.26, 2.89], [2.58, 3.17, 9.29], [0.89, 11.07, 3.0], [0.19, 4.04, 1.68], [4.05, 7.26, 9.8], [6.34, 0.12, 10.86], [3.12, 0.58, 9.73], [9.84, 8.45, 1.45], [8.61, 10.5, 2.44], [7.43, 4.69, 8.47], [3.54, 8.55, 6.3], [4.98, 4.87, 9.4], [8.87, 6.16, 10.06], [2.9, 1.36, 2.64], [7.87, 7.22, 4.59], [0.8, 4.57, 4.24], [1.53, 11.14, 5.53], [4.5, 11.04, 6.64], [8.46, 1.31, 9.78], [5.22, 7.27, 4.74], [6.26, 1.42, 5.99], [3.23, 3.92, 3.66], [6.99, 0.48, 3.66], [6.58, 9.46, 4.0], [4.38, 1.88, 7.77], [0.06, 1.81, 6.01], [0.55, 2.03, 3.26], [8.09, 9.8, 11.54], [0.74, 8.8, 4.17], [2.68, 1.93, 5.24], [8.71, 7.15, 7.71], [6.45, 0.33, 8.29]], "Si": [[6.88, 1.06, 9.65], [5.01, 6.4, 8.81], [2.3, 10.74, 9.63], [8.88, 3.46, 4.74], [4.04, 7.06, 5.88], [6.53, 7.84, 3.99], [6.4, 4.1, 9.63], [9.97, 10.42, 6.42], [6.55, 10.29, 0.09], [7.92, 6.26, 8.76], [3.78, 9.77, 7.34], [8.66, 4.91, 11.09], [9.31, 9.92, 1.09], [4.36, 8.84, 10.04], [0.59, 10.36, 4.43], [6.42, 1.78, 4.43], [7.09, 10.62, 2.98], [9.79, 2.25, 9.81], [1.35, 0.94, 2.4], [0.01, 3.56, 3.18], [3.0, 1.8, 8.64], [10.26, 1.78, 6.88], [2.31, 5.19, 4.06], [2.3, 6.66, 1.32], [5.37, 0.76, 7.15], [9.3, 6.42, 4.65], [0.03, 0.21, 11.33], [9.55, 8.17, 6.82], [3.41, 2.33, 3.85], [1.54, 1.13, 6.06]], "Zn": [[5.07, 7.86, 1.42], [8.53, 7.06, 1.89], [11.0, 5.68, 1.34], [2.72, 4.29, 10.63], [11.43, 8.07, 2.71]]}}, "density": {"method": "The volume that VASP's r²SCAN+rVV10 gave after the learned potential's quench.", "known_error": "It was 4% from the measured density (root mean square) in 45 oxide glasses and dense films.", "g_per_cm3": 2.38}, "thermal_conductivity": {"method": "Calculated by the harmonic theory of Allen and Feldman, in r²SCAN+rVV10 without spin, by our plane-wave PAW DFT code. That relaxed the cell's atoms again at its volume, to 0.003 eV/Å, and found its force constants by perturbation theory, at 500 eV and Γ. They were interpolated to 4×4×4 wavevectors, with the long-ranged forces of the Born charges. A mode's diffusivity sums its couplings to the others by the heat flux, and we gave that sum's delta function a Gaussian's standard deviation of 1.5 meV, which is four spacings of the lower half of the modes. The modes have Bose–Einstein statistics, and the structure is frozen at every temperature. Anharmonicity, the long free paths of sound waves, any electrons' heat and a film's interfaces are left out.", "known_error": "It usually reads low, and it failed its check on films. For about 55 bulk oxide glasses at room temperature, it gave a median 0.8 of the measured value, and 0.65 to 1.1 for eight in ten. About a quarter of those were measured as diffusivities, which we multiplied by our own heat capacities. For 19 oxide and nitride films the median was 0.8 too, but that range was 0.5 to 1.6, and it predicted the changes between one laboratory's films no better than assuming none. In–Zn and In–Ga–Zn oxides read 0.45 to 0.75, and no oxide of Hf or Zr could be checked. Other temperatures are nearly unchecked, and the cold values can be much lower still, as Si₃N₄'s was at 100 K.", "at_300_k_w_per_m_k": 0.819, "along_x_y_and_z_at_300_k_w_per_m_k": [0.806, 0.889, 0.761], "by_temperature_w_per_m_k": {"100 K": 0.44, "150 K": 0.586, "200 K": 0.688, "250 K": 0.762, "300 K": 0.819, "400 K": 0.897, "500 K": 0.947, "600 K": 0.979}}, "dielectric_response": {"method": "Perturbation theory in r²SCAN+rVV10 by our DFT code, on a shifted 2×2×2 mesh, with the ions' part from the harmonic modes at Γ. One soft mode can dominate that part in a cell.", "known_error": "These weren't themselves checked against measurements. In 356 oxide cells both constants were a median 2% above those of a method in VASP, whose static constant erred by about 25% against measured oxides. That one was 1.6 to 1.8 times too high for five of nine films with much La or Zr, and only 0.4 to 0.6 of the four highest measured constants, those of Nb₂O₅, SrTa₂O₆, LaLuO₃ and a bismuth borate.", "electronic_dielectric_constant": 2.19, "static_dielectric_constant": 4.37, "mean_born_charges_e": {"O": -1.61, "Si": 3.18, "Zn": 1.84}}, "run_times": ["r²SCAN+rVV10 relaxation, perturbation theory with a field and Allen–Feldman sums in our DFT code (100 atoms): 428 s on 16 vCPUs (AMD EPYC)."]}